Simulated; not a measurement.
{"formula": "AuIrS2", "space_group": "P6_3/mmc", "property": "band gap", "method": {"name": "HSE06, without phonons or spin–orbit coupling, but for the values that name the coupling", "program": "dft", "known_error": "In our tests on nine compounds of Pd, Pt or Ir without moments, none an oxide, fluoride or chloride, HSE06 missed the measured gap by 0.3 eV on average, either way."}, "notes": ["In our tests on eight semiconductors of Ru or Ir, HSE06's gaps were 0.3 eV wider than measured on average, and r²SCAN's were the nearer in six.", "HSE06's band edges were sought on its k-mesh, at points where the ground state's bands lie at or near their edges, and where its own levels pointed to a narrower gap. So a place that symmetry doesn't fix is usually taken from those bands, and is only rough.", "The change that spin–orbit coupling makes to the gap is from HSE06 made self-consistent with it.", "Coordinates of k are in the reciprocal axes of the conventional cell."], "structure": {"cell": {"a": 3.58, "c": 13.851}, "sites": [["Au", "2c", "1/3", "2/3", 0.25], ["Ir", "2a", 0, 0, 0], ["S", "4f", "1/3", "2/3", 0.0837]], "relaxed_in": "r²SCAN", "starting_structure": "a calculated one from the Alexandria database"}, "values": {"band_gap_eV": 2.07, "gap_type": "indirect", "valence_top_at": "near k = (0.17, 0, 0)", "conduction_bottom_at": "near k = (0.32, 0, 0)", "least_direct_gap_eV": 2.42, "least_direct_gap_at": "near k = (0.22, 0.22, 0)", "band_gap_with_spin_orbit_eV": 2.07, "least_direct_gap_with_spin_orbit_eV": 2.41}, "ground_state": {"method": "r²SCAN", "program": "dft", "energy_above_hull_meV_per_atom": 0, "band_gap_eV": 1.28, "band_gap_with_spin_orbit_eV": 1.29, "magnetic_order": "none"}, "run_times": {"this_property": ["HSE06 single point with band energies, 2 runs (8 atoms): 17 s (50 k-points, bands at 3 k-points) and 38 s (128 k-points, bands at 6 k-points) on 16 vCPUs (AMD EPYC).", "HSE06+SOC single point with band energies (8 atoms, 50 k-points, bands at 3 k-points): 92 s on 16 vCPUs (AMD EPYC).", "Together these used 39 vCPU-minutes."]}}